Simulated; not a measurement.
{"formula": "HfOS", "space_group": "P2_13", "property": "point defect", "of": {"defect": "Al on Hf's site"}, "method": {"name": "r²SCAN supercell at one k-point, searched from several starting structures in PBEsol, corrected for its size, and set against HSE06's band edges", "program": "VASP 6.6.1, with our DFT code for the band edges and the permittivity, and pydefect 0.10.1 for the correction", "known_error": "Twenty-four acceptors' levels were 0.26 eV from measured ones on average, and mostly too deep, and localised holes were up to 0.8 eV too deep; formation energies were 0.5 eV off for Schottky and Frenkel pairs, nearly all in halides, and a like calculation of neutral oxygen vacancies was 0.8 eV off."}, "notes": ["Charges from +1 to −1 were calculated, in a supercell of 48 atoms whose images lie 9.8 Å apart. There, at one mean-value k-point, away from Γ, VASP relaxed seven defect structures with PBEsol, and then, with r²SCAN, the best at each charge that the defect held. A relaxation stops, often at its first step in the second functional, once it is predicted to gain under 4 meV more in the first or 8 meV in the second, and that gain is counted. One that runs out of steps may have up to 50 meV left. The size correction (after Kumagai and Oba) uses a static permittivity of 15.4.", "The remaining notes are on the crystal's structure and ground state.", "The gap in r²SCAN is typically 20 to 30% too narrow, by our tests.", "With spin–orbit coupling a gap in r²SCAN is usually too narrow, so it needn't be nearer the real one than the gap without."], "caution": "Some of these results are doubtful; see the notes after them.", "values": {"host_band_gap_eV": 4.01, "stable_charges": [0, -1], "further_charges_may_be_stable": true, "transition_levels": [{"charges": "0/-1", "above_valence_band_eV": 0.83, "below_conduction_band_eV": 3.19, "kind": "hole localised at the defect"}], "formation_energy_with_fermi_level_at_valence_band_top_eV": {"0": 2.98, "-1": 3.81}, "formation_energy_with_fermi_level_in_mid_gap_eV": 1.8, "growth_for_these_energies": {"favours_the_defect": "most", "chemical_potentials_from_elements_at_0_K_eV": {"Al": -3.65, "Hf": -5.27}, "in_equilibrium_with": ["solid Al₂O₃ from the Materials Project", "solid HfS₃ from the Materials Project"]}, "unpaired_electrons": {"0": 1, "-1": 0}, "capture_of_a_carrier": {"charge_before": 0, "captures": "electron", "zero_phonon_line_eV": 3.19, "relaxation_energy_eV": 0.79, "mean_phonon_energy_meV": 40, "huang_rhys_factor": 19.8, "classical_barrier_to_nonradiative_capture_eV": 1.82, "emission_peak_if_radiative_eV": 2.4, "emission_width_at_300_K_eV": 0.52}}, "structure": {"cell": {"a": 5.681}, "sites": [["Hf", "4a", 0.32, 0.32, 0.32], ["O", "4a", 0.9048, 0.9048, 0.9048], ["S", "4a", 0.5812, 0.5812, 0.5812]], "relaxed_in": "r²SCAN", "starting_structure": "a calculated one from the Materials Project"}, "ground_state": {"method": "r²SCAN", "program": "our DFT code", "energy_above_hull_meV_per_atom": 0, "magnetic_order": "none"}, "notes_on_the_results": {"notes": ["Aligned by the mean electrostatic potential, HSE06's valence-band top lies 0.40 eV below r²SCAN's, and its conduction-band bottom 0.33 eV above r²SCAN's, whose gap is 3.28 eV with the supercell's settings. These values leave out spin–orbit coupling, which narrows the ground state's gap by 0.11 eV. Unless it is said below, a deep level stays put while those edges move, so its depth changes by that edge's shift.", "At the level (0/−1) the hole is localised on a single S (one with 1 Al and 3 Hf neighbours). Its energy is taken from the orbital that it empties, in the distorted cell with that orbital filled, since r²SCAN would spread it out, and moves with the valence-band top from r²SCAN to HSE06. It isn't known whether the defect can turn positive, since no starting structure put a second hole into the first one's distortion.", "At a charge of −1, it has 3 O at 1.88 Å and 1 S at 2.38 Å, where Hf had 3 O at 2.08 Å and 4 S at 2.57 to 2.71 Å (of which 3 S are now 2.97 Å away), and lies 0.3 Å off the site. At a charge of 0 the defect has the localised hole. 63% of its orbital is on one S, with 7% on one O nearby. The S's bond to Al, of 2.38 Å, lengthens by 0.61 Å, and its 3 bonds to Hf, of 2.70 Å, lengthen by 0.02 Å. The S moves 0.23 Å relative to those neighbours.", "At a charge of 0 the defect can capture an electron from the conduction-band bottom, which frees 3.19 eV. The atoms then move, by 3.4 amu^½ Å in mass-weighted distance, and give 0.79 eV to phonons, so the emission peaks at 2.40 eV. Of that relaxation, 0.19 eV is the correction for the cell's size, mostly for the ions' polarisation beyond it. The motion and its forces are only those within the cell. By the forces that set off that motion, the phonons' mean energy is 40 meV, and so the Huang–Rhys factor is 20. That makes the band 0.42 eV wide at half its height in the cold, and 0.52 eV at 300 K. The two states' parabolas cross 1.8 eV up, which is the classical barrier to capture without light. Any error in HSE06's gap passes into these energies. Stiff modes rule the phonons' mean energy, so the Huang–Rhys factor is a lower bound. In our tests in GaN, this method's emission peaks were 0.15 to 0.9 eV too low.", "O₂ is taken as no richer than at 1000 K and 1 bar, and all else is at 0 K. With the Fermi level less than 0.21 eV below the conduction-band bottom its energy is below zero, so it would form until it had pushed the Fermi level back.", "Only the nearest neighbours are listed, so longer bonds may be left out. HSE06 often makes so wide a gap too narrow, by a few tenths of an eV or, in the widest, by over 2 eV, so levels may lie further from one edge or both than is given, and one just inside the true gap may be missed. The edges' error also passes into the formation energies of charged states, and of those with a shallow or localised carrier.", "The remaining notes are on the crystal's structure and ground state.", "Learned potentials relaxed some other structures of this formula and put them higher, and DFT didn't calculate them, so one may still be lower."]}, "run_times": {"this_property": ["Our DFT code, r²SCAN single point (12 atoms, 54 k-points): 14 s on 4 vCPUs (Intel Xeon).", "Our DFT code, HSE06 single point with band energies (12 atoms, 32 k-points, bands at 2 k-points): 25 s on 16 vCPUs (AMD EPYC).", "Our DFT code, r²SCAN single point with band energies (12 atoms, 5×5×5 k-mesh, bands at 4 k-points): 9 s on 4 vCPUs (AMD EPYC).", "Our DFT code, r²SCAN DFPT Γ-point phonons, permittivity and Born charges with their ground state (12 atoms, 54 k-points, further k-points of its own for the field's response): 19 s on 16 vCPUs (AMD EPYC).", "pydefect, finite-size charge corrections, 11 runs: 2 to 3 s each on 4 vCPUs, summing to 28 s.", "Its runs, timed or not, include those on the perfect crystal, and any on an element, but not those behind its hull of competing phases."]}}